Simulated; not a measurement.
{"formula": "TeO2", "space_group": "P4_12_12", "property": "Seebeck coefficient against doping and temperature", "of": {"carriers": "holes"}, "method": {"name": "Boltzmann equation at a constant relaxation time, on HSE06's bands with spin–orbit coupling, as our own script fitted them to its levels and r²SCAN's", "program": "The DFT code and BoltzTraP2 26.3.1"}, "notes": ["BoltzTraP2 interpolated the bands from 305 k-points that symmetry leaves distinct, and misses further points near the edges by about 1 meV.", "Each mass is that of one parabolic band with as many holes and the same conductivity or Seebeck coefficient.", "The values without an axis are for grains of all orientations side by side.", "While one sign of carrier conducts, the coefficient depends on how the relaxation time changes with energy, and not on its length. The second set of values has scattering in proportion to the density of states, which in doped crystals missed measurements by more, nearly always falling short, and sometimes had the wrong sign.", "Doping only moves the Fermi level in the static crystal's bands, which is crude at 10²¹ per cm³. Phonon drag and polarons are left out, and whether the crystal can be so doped or so heated isn't calculated.", "The remaining notes are on the crystal's structure and ground state.", "The gap in r²SCAN is typically 20 to 30% too narrow, by our tests."], "caution": "Some of these results are doubtful; see the notes after them.", "values": {"net_doping_per_cm3": [1e+18, 1e+19, 1e+20, 1e+21], "seebeck_coefficient_microvolt_per_K": {"300 K": [716, 518, 321, 136], "600 K": [788, 589, 391, 196], "900 K": [823, 625, 426, 229]}, "seebeck_coefficient_with_scattering_by_density_of_states_microvolt_per_K": {"300 K": [674, 476, 282, 117], "600 K": [765, 566, 369, 180], "900 K": [807, 609, 411, 216]}, "seebeck_coefficient_by_axis_microvolt_per_K": {"a": {"300 K": [707, 508, 312, 127], "600 K": [776, 578, 380, 185], "900 K": [813, 615, 417, 220]}, "c": {"300 K": [731, 532, 336, 149], "600 K": [803, 604, 406, 210], "900 K": [834, 636, 437, 238]}}, "conductivity_over_relaxation_time_1e18_per_ohm_m_s": {"300 K": [0.012, 0.12, 1.2, 12], "600 K": [0.011, 0.11, 1.1, 11], "900 K": [0.01, 0.1, 1.0, 9.9]}, "conductivity_over_relaxation_time_by_axis_1e18_per_ohm_m_s": {"a": {"300 K": [0.011, 0.11, 1.1, 10], "600 K": [0.0093, 0.093, 0.93, 8.7], "900 K": [0.0082, 0.082, 0.81, 7.7]}, "c": {"300 K": [0.014, 0.14, 1.4, 15], "600 K": [0.015, 0.15, 1.5, 15], "900 K": [0.014, 0.14, 1.4, 14]}}, "fermi_level_below_the_valence_band_top_eV": {"300 K": [-0.15, -0.09, -0.03, 0.05], "600 K": [-0.36, -0.24, -0.12, 0.02], "900 K": [-0.58, -0.4, -0.22, -0.03]}, "conductivity_mass_in_electron_masses": {"300 K": [2.3, 2.3, 2.3, 2.4], "600 K": [2.5, 2.5, 2.5, 2.6], "900 K": [2.8, 2.8, 2.8, 2.8]}, "seebeck_mass_in_electron_masses": {"300 K": [5.6, 5.6, 5.6, 5.3], "600 K": [4.9, 4.9, 4.9, 4.7], "900 K": [4.3, 4.3, 4.3, 4.1]}, "highest_power_factor_over_relaxation_time_1e10_W_per_m_K2_s": {"300 K": 22, "600 K": 41, "900 K": 52}, "doping_at_that_power_factor_per_cm3": {"300 K": 7e+20, "600 K": 1e+21, "900 K": 1e+21}, "seebeck_coefficient_at_that_power_factor_microvolt_per_K": {"300 K": 159, "600 K": 196, "900 K": 229}, "gap_of_these_bands_eV": 4.06}, "structure": {"cell": {"a": 4.845, "c": 7.704}, "sites": [["Te", "4a", 0.0299, 0.0299, 0], ["O", "8b", 0.1389, 0.262, 0.184]], "relaxed_in": "r²SCAN", "starting_structure": "a calculated one from the Materials Project"}, "ground_state": {"method": "r²SCAN", "program": "dft", "energy_above_hull_meV_per_atom": 0, "magnetic_order": "none"}, "notes_on_the_results": {"notes": ["The bands are r²SCAN's, corrected by a fit to HSE06's own levels at 40 k-points. Near the edges the fit misses a point that is left out of it by about 4 meV, on average.", "The bands have a gap of 4.06 eV, against a gap of 3.34 eV in r²SCAN with spin–orbit coupling.", "Within 0.3 eV of their top, the valence bands have maxima at a point near k = (0.32, 0.02, 0) (2 valleys), at a point near k = (0.32, 0.02, 0) (2 valleys), at a point near k = (0.5, 0.17, 0) (2 valleys, 0.17 eV lower) and at a point near k = (0.5, 0.18, 0) (2 valleys, 0.17 eV lower). Here k is in the reciprocal axes of the conventional cell. Valleys with a barrier of under 15 meV between them count as one.", "The highest power factor is sought among the dopings of 10¹⁷ to 10²¹ per cm³ that give the coefficient the carriers' own sign, and leave the Fermi level within 0.5 eV of the gap. At 600 and 900 K it is still rising at one of those limits.", "The remaining notes are on the crystal's structure and ground state.", "The crystal's relaxation began in space group P2_12_12_1 with 12 atoms in the primitive cell, and ended within 0.03 Å of the higher symmetry of space group P4_12_12."], "on_the_method": {"known_error": "In our only tests with gaps over 1 eV in r²SCAN, on three oxides and TiCoSb, whose gaps reach 2.2 eV, it fell short of all 14 measured coefficients, typically by a third."}}, "run_times": {"this_property": ["r²SCAN+SOC single point with band energies, 6 runs (12 atoms, 75 k-points): from 9 s (bands at 10 k-points) to 40 s (bands at 112 k-points) on 16 vCPUs (AMD EPYC), summing to 2.4 min.", "Gaussian-process model of a hybrid's correction to the bands, 3 runs: 2 s each on 4 vCPUs (AMD EPYC), summing to 6 s.", "HSE06+SOC single point with band energies, 2 runs (12 atoms, 24 k-points, light settings): 2.2 min (bands at 12 k-points) and 2.6 min (bands at 18 k-points) on 16 vCPUs (AMD EPYC).", "BoltzTraP2, band interpolation and Boltzmann transport (12 atoms, 16 bands, 305 irreducible k-points): 5 s on 4 vCPUs (AMD EPYC).", "BoltzTraP2, band interpolation and search for valleys (12 atoms, 16 bands, 305 irreducible k-points): 2 s on 4 vCPUs (AMD EPYC).", "Together these used 1.9 vCPU-hours."]}}